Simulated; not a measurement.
{"formula": "BaZrO3", "space_group": "Pm-3m", "property": "Seebeck coefficient against doping and temperature", "of": {"carriers": "electrons"}, "method": {"name": "Boltzmann equation at a constant relaxation time, on r²SCAN's bands with spin–orbit coupling", "program": "The DFT code and BoltzTraP2 26.3.1", "known_error": "In our only tests with gaps over 1 eV in r²SCAN, on three oxides and TiCoSb, whose gaps reach 2.2 eV, it fell short of all 14 measured coefficients, typically by a third."}, "notes": ["BoltzTraP2 interpolated the bands from 138 k-points that symmetry leaves distinct, and misses further points near the edges by about 1 meV.", "Each mass is that of one parabolic band with as many electrons and the same conductivity or Seebeck coefficient.", "While one sign of carrier conducts, the coefficient depends on how the relaxation time changes with energy, and not on its length. The second set of values has scattering in proportion to the density of states, which in doped crystals missed measurements by more, nearly always falling short, and sometimes had the wrong sign.", "Doping only moves the Fermi level in the static crystal's bands, which is crude at 10²¹ per cm³. Phonon drag and polarons are left out, and whether the crystal can be so doped or so heated isn't calculated.", "The remaining notes are on the crystal's structure and ground state.", "The gap in r²SCAN is typically 20 to 30% too narrow, by our tests."], "values": {"net_doping_per_cm3": [1e+18, 1e+19, 1e+20, 1e+21], "seebeck_coefficient_microvolt_per_K": {"300 K": [-522, -328, -157, -50], "600 K": [-634, -437, -247, -98], "900 K": [-697, -499, -305, -136]}, "seebeck_coefficient_with_scattering_by_density_of_states_microvolt_per_K": {"300 K": [-448, -256, -99, -24], "600 K": [-559, -362, -180, -54], "900 K": [-623, -426, -235, -85]}, "conductivity_over_relaxation_time_1e18_per_ohm_m_s": {"300 K": [0.046, 0.46, 4.5, 45], "600 K": [0.045, 0.45, 4.5, 44], "900 K": [0.045, 0.45, 4.5, 43]}, "fermi_level_above_the_conduction_band_bottom_eV": {"300 K": [-0.09, -0.02, 0.06, 0.25], "600 K": [-0.24, -0.12, 0.02, 0.23], "900 K": [-0.41, -0.23, -0.04, 0.21]}, "conductivity_mass_in_electron_masses": {"300 K": [0.61, 0.61, 0.62, 0.63], "600 K": [0.62, 0.62, 0.62, 0.64], "900 K": [0.63, 0.63, 0.63, 0.65]}, "seebeck_mass_in_electron_masses": {"300 K": [1.3, 1.3, 1.4, 1.7], "600 K": [1.5, 1.5, 1.5, 1.7], "900 K": [1.6, 1.6, 1.6, 1.8]}, "highest_power_factor_over_relaxation_time_1e10_W_per_m_K2_s": {"300 K": 13, "600 K": 42, "900 K": 80}, "doping_at_that_power_factor_per_cm3": {"300 K": 3e+20, "600 K": 1e+21, "900 K": 1e+21}, "seebeck_coefficient_at_that_power_factor_microvolt_per_K": {"300 K": -95, "600 K": -98, "900 K": -136}, "with_a_coefficient_of_at_least_100_microvolt_per_K": {"highest_power_factor_over_relaxation_time_1e10_W_per_m_K2_s": {"300 K": 13, "600 K": 42}, "doping_at_that_power_factor_per_cm3": {"300 K": 3e+20, "600 K": 9e+20}, "seebeck_coefficient_at_that_power_factor_microvolt_per_K": {"300 K": -101, "600 K": -101}}, "gap_of_these_bands_eV": 3.7}, "structure": {"cell": {"a": 4.205}, "sites": [["Ba", "1a", 0, 0, 0], ["Zr", "1b", 0.5, 0.5, 0.5], ["O", "3c", 0, 0.5, 0.5]], "relaxed_in": "r²SCAN", "starting_structure": "a measured one from the Crystallography Open Database"}, "ground_state": {"method": "r²SCAN", "program": "dft", "energy_above_hull_meV_per_atom": 0, "magnetic_order": "none"}, "notes_on_the_results": {"notes": ["The bands have a gap of 3.70 eV, against a gap of 3.73 eV without spin–orbit coupling.", "Within 0.3 eV of their bottom, the conduction bands have minima at Γ (one valley, shared by 2 bands) and at Γ (one valley, 0.08 eV higher).", "The highest power factor is sought among the dopings of 10¹⁷ to 10²¹ per cm³ that give the coefficient the carriers' own sign, and leave the Fermi level within 0.5 eV of the gap. At 600 and 900 K it is still rising at one of those limits. At 300 and 600 K its coefficient is under 100 μV/K in size, so the carriers' own conduction of heat would leave a poor thermoelectric."]}, "run_times": {"this_property": ["r²SCAN+SOC single point with band energies, 2 runs (5 atoms, 128 k-points): 13 s (bands at 36 k-points) and 25 s (bands at 28 k-points) on 4 vCPUs.", "r²SCAN+SOC single point with band energies (5 atoms, 128 k-points, bands at 114 k-points): 11 s on 16 vCPUs (AMD EPYC).", "BoltzTraP2, band interpolation and Boltzmann transport (5 atoms, 9 bands, 138 irreducible k-points): 6 s on 4 vCPUs (AMD EPYC).", "BoltzTraP2, band interpolation and search for valleys (5 atoms, 9 bands, 138 irreducible k-points): 3 s on 4 vCPUs (AMD EPYC).", "Together these used 6.1 vCPU-minutes."]}}